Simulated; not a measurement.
{"molecule": "TeF2", "what": "The cross section and rate for the ionisation of tellurium difluoride by electrons, with its polarisability, in the gas", "formula": "F2Te", "about": "Each species is calculated as one molecule in vacuum, in its lowest form found. Molecules are chosen to fill series, and some have never been made.", "series": ["The ions of MF2, in the gas", "The ions of TeFX, in the gas", "The ions of TeX2, in the gas", "The ions of TeOₙF2, in the gas", "The ions of TeH₂₋ₙFₙ, in the gas", "The ions of TeEt₂₋ₙFₙ, in the gas", "The ions of Te(iPr)₂₋ₙFₙ, in the gas", "The ions of Te(tBu)₂₋ₙFₙ, in the gas", "The ions of Te(SiMe3)₂₋ₙFₙ, in the gas", "The ions of TeFₙ, in the gas"], "method": {"structure": "The lowest form found of the neutral, a singlet, from starts that the learned potential OrbMol-v2 proposed. It was relaxed in ωB97X-D3(BJ), in PySCF.", "cross_section": "The binary-encounter-Bethe (BEB) model of Kim and Rudd (Phys. Rev. A 50, 3954), a formula with no fitted constant, on the binding and kinetic energies of Hartree–Fock orbitals from PySCF 2.15.1. Those are in def2-TZVP. The level with the largest share (92%) of the orbital that ωB97X-D3(BJ)'s ion lacks is moved to ωB97M-V's vertical ionisation energy, as is any that lies above that, and the others keep Hartree–Fock's energies, which are often too deep. The rates depend strongly on those levels, so they're rougher than the peak. It's the total over all the ions that a collision gives, but leaves out excitation followed by autoionisation. Orbitals of like energies are listed together. Atoms beyond Ne have that basis uncontracted, and SBKJC core potentials, after Huo and Kim (Chem. Phys. Lett. 319, 576). Ionisation from those cores is left out.", "on_G₀W₀'s_levels": "The same sum, on ωB97X-D3(BJ)'s orbitals in that basis, with their binding energies from PySCF's G₀W₀ (density-fitted, by analytic continuation), and with no level moved. Each estimates a band of the photoelectron spectrum, without spin–orbit coupling, though beyond about 20 eV a real band often breaks up into satellites. Levels that DFT puts deeper than 40 eV only keep DFT's energies, and are marked so. A level's make-up is Löwdin's, in the free atoms' orbitals.", "dipole_and_polarisability": "ωB97M-V without its VV10 term, in PySCF, with all electrons in x2c-TZVPPall and diffuse functions. The polarisability is the electronic part alone, from the dipole in small static fields."}, "checks_against_measurements": ["On 13 measured peak cross sections of main-group molecules (etchants, CO2 and halides of Si, Ga, Ge and Sn), BEB on Hartree–Fock's levels is off by a mean of 1.54 Å² (20.6%), and it misses the limits that were set beforehand (20% in values, 50% in their differences, and 85% of those with the right sign). Its mean signed error is -9.8%, and its largest is 3.71 Å². Its differences between related molecules are 38% off, and 10 of the 11 that are clearly not zero have the right sign. On those 13, BEB on G₀W₀'s levels is off by 22.7%, and misses the limits too. On 7 more (alcohols, oxides of nitrogen and C2H2), which are too few to judge, the two are off by 12.5% and 20.6%, or 16.1% and 19.5% with a rough value for SiMe4.", "The rates, and the cross sections away from the peak, aren't checked.", "On 240 measured photoelectron bands up to 20 eV, of 50 small closed-shell molecules with no metal (matched in order), G₀W₀ is off by a mean of 0.24 eV (1.6%) and at most 1.0 eV, which passes the limit of 3% that was set beforehand. On 58 measured first bands of closed shells, many with heavy atoms, G₀W₀ is off by a mean of 0.15 eV (1.3%) and at most 0.5 eV, which passes the limit of 3% that was set beforehand. Radicals' aren't checked.", "On 16 measured polarisabilities (of hydrides, halides, three metallocenes and OsO4), ωB97M-V is off by a mean of 0.31 Å³ (3.6%), which passes the limit of 6% that was set beforehand, as do its trends. It had no case like this one, so this counts as unchecked."], "vertical_ionisation_energy_eV": {"ωB97M-V": 9.34, "PBE0-D3(BJ)": 9.27, "r²SCAN-D4": 9.13, "B2GP-PLYP-D3(BJ)": 9.26, "CCSD(T)": 9.32}, "Hartree–Fock_orbitals_[binding_eV,kinetic_eV,electrons]": [[9.2, 20.5, 2, "moved to the ionisation energy"], [15.3, 51.7, 2], [17.2, 85.6, 2], [17.8, 84.3, 2], [18.3, 75.9, 4], [18.6, 73.6, 2], [23.4, 39.3, 2], [42.8, 102.7, 4], [715.4, 1013.5, 4]], "BEB_cross_section_Å²": {"10 eV": 0.132, "12 eV": 0.539, "15 eV": 1.06, "20 eV": 2.0, "30 eV": 3.79, "50 eV": 5.39, "70 eV": 5.87, "100 eV": 5.9, "200 eV": 4.97, "500 eV": 3.09, "1000 eV": 1.92}, "its_peak": {"eV": 86, "Å²": 5.95}, "BEB_rate_coefficient_for_Maxwellian_electrons_m³_per_s": {"kT = 2 eV": {"value": 2.3e-16, "with_the_methods'_highest_and_lowest_ionisation_energies": [2.3e-16, 2.6e-16]}, "kT = 3 eV": {"value": 1.5e-15, "with_the_methods'_highest_and_lowest_ionisation_energies": [1.5e-15, 1.7e-15]}, "kT = 5 eV": {"value": 8.3e-15, "with_the_methods'_highest_and_lowest_ionisation_energies": [8.3e-15, 8.9e-15]}, "kT = 10 eV": {"value": 4e-14, "with_the_methods'_highest_and_lowest_ionisation_energies": [4e-14, 4.1e-14]}}, "on_G₀W₀'s_levels": {"G₀W₀_levels_[binding_eV,kinetic_eV,electrons,make-up]": [[9.1, 25.8, 2, "86% Te 5p"], [14.3, 65.4, 2, "68% F 2p"], [14.9, 87.0, 2, "99% F 2p"], [15.3, 84.8, 2, "99% F 2p"], [16.0, 70.3, 4, "84% F 2p"], [16.8, 74.2, 2, "84% F 2p"], [21.4, 35.9, 2, "62% Te 5s, 29% F 2p"], [36.6, 102.4, 4, "90% F 2s"], [673.7, 1012.9, 4, "100% F 1s", "DFT's"]], "BEB_cross_section_Å²": {"10 eV": 0.17, "12 eV": 0.554, "15 eV": 1.07, "20 eV": 2.36, "30 eV": 4.38, "50 eV": 6.17, "70 eV": 6.7, "100 eV": 6.72, "200 eV": 5.64, "500 eV": 3.49, "1000 eV": 2.16}, "its_peak": {"eV": 84, "Å²": 6.78}, "BEB_rate_coefficient_for_Maxwellian_electrons_m³_per_s": {"kT = 2 eV": 2.5e-16, "kT = 3 eV": 1.7e-15, "kT = 5 eV": 9.3e-15, "kT = 10 eV": 4.6e-14}, "agreement": "Its first level, at 9.10 eV, is 2% below ωB97M-V's vertical ionisation energy without its spin–orbit shift. Its peak is 14% above that on Hartree–Fock's levels, and its rate at kT = 3 eV is 9% above theirs."}, "in_ωB97M-V": {"dipole_moment_D": 2.77, "mean_polarisability_Å³": 5.7}, "atoms_in_ωB97X-D3(BJ)_Å": "Te 0.000 0.000 0.000; F -0.466 -0.360 1.797; F 1.555 -1.076 0.027", "run_times": ["ωB97X-D3(BJ) relaxations of a neutral species, with its vibrations, and its single points in four functionals and with spin–orbit coupling, and its ions at that structure, its Hartree–Fock orbitals and its dipole in small fields, in PySCF (3 atoms): 136 s on 4 vCPUs (AMD EPYC).", "ωB97X-D3(BJ) single points of a neutral and its cation, with the neutral's Hartree–Fock orbitals and G0W0 levels, in PySCF (3 atoms): 14 s on 4 vCPUs (AMD EPYC)."]}